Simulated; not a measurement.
{"formula": "Al2TeS4", "space_group": "I4/m", "property": "effective masses", "method": {"name": "r²SCAN without spin–orbit coupling or phonons, as the bare bands' conductivity masses, averaged over each edge's carriers at 300 K", "program": "The DFT code and BoltzTraP2 26.3.1", "known_error": "In our tests against HSE06 with spin–orbit coupling, r²SCAN's mean masses were 8% off for the electrons of 12 semiconductors and 13% off for the holes of nine, which were mostly too light."}, "notes": ["A carrier's mass is the harmonic mean over directions.", "The distance to the next band is the least at one k-point, among the states within 0.1 eV of the edge.", "Spin–orbit coupling on its heavy atoms can change the masses markedly.", "Coordinates of k are in the reciprocal axes of the conventional cell.", "The remaining notes are on the crystal's structure and ground state.", "The gap in r²SCAN is typically 20 to 30% too narrow, by our tests."], "structure": {"cell": {"a": 7.426, "c": 6.078}, "sites": [["Al", "4d", 0, 0.5, 0.25], ["Te", "2a", 0, 0, 0], ["S", "8h", 0.152, 0.3308, 0]], "relaxed_in": "r²SCAN", "starting_structure": "a calculated one from the Alexandria database"}, "values": {"electron_mass_mₑ": 0.99, "electron_masses_by_direction_mₑ": {"in the ab plane": 0.8, "along c": 1.9}, "electron_density_of_states_mass_mₑ": 3.2, "effective_density_of_conduction_states_at_300_K_per_cm3": 1.4e+20, "conduction_bottom_at": "near k = (0.76, 0.1, 0)", "distance_to_the_next_conduction_band_eV": 0.0, "hole_mass_mₑ": 1.1, "hole_masses_by_direction_mₑ": {"in the ab plane": 1.1, "along c": 1.2}, "hole_density_of_states_mass_mₑ": 1.7, "effective_density_of_valence_states_at_300_K_per_cm3": 5.4e+19, "valence_top_at": "near k = (0, 0, 0.51)", "distance_to_the_next_valence_band_eV": 1.15}, "ground_state": {"method": "r²SCAN", "program": "dft", "energy_above_hull_meV_per_atom": 21, "magnetic_order": "none"}, "run_times": {"this_property": ["r²SCAN single point with band energies, 3 runs (7 atoms, 63 k-points): from 5 s (bands at 2 k-points) to 10 s (bands at 165 k-points) on 4 vCPUs (AMD EPYC), summing to 23 s.", "r²SCAN single point with band energies, 4 runs (7 atoms, 63 k-points): from 7 s (bands at 320 k-points) to 10 s (bands at 269 k-points) on 16 vCPUs (AMD EPYC), summing to 34 s.", "BoltzTraP2, band interpolation and Boltzmann transport (7 atoms, 3 bands, 723 irreducible k-points): 50 s on 4 vCPUs (AMD EPYC).", "Together these used 14 vCPU-minutes."]}}